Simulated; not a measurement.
{"formula": "ScTc2", "space_group": "P6_3/mmc", "property": "orbital make-up of the electronic states", "method": {"name": "r²SCAN, with Löwdin's projections of the states", "program": "our DFT code", "known_error": "In our tests on 61 crystals, our DFT code and VASP agreed within 0.05 eV on a centre and 1 point on a share nine times in ten, but another choice of orbitals often changes a share by 10 to 60% of itself, and typically moves a centre by 0.1 eV, or by 0.3 for an early metal's d and 0.7 for a metal's p."}, "notes": ["Our DFT code projects the states on free atoms' orbitals, made orthogonal by Löwdin's method, and our own script averages over energy, so counts and shares are approximate.", "A shell's centre is the mean energy of the middle 80% of its filled states, over all its element's atoms, and its marks are the means around their 10% and 90% points. Its count includes its share of the bonds, so a formally empty shell has one too.", "Energies are from the Fermi level, and states are counted down to −12 eV, or −17 for Sc 3d. A shell may have gaps between its marks, so its centre is a mean and needn't be a level. Weight in a distant band can pull a mark far out, and the centre too.", "Densities of states are of both spins, and are converged to about 5%, except beside narrow peaks and in dips. Those at the Fermi level are averaged over about 0.1 eV, so beside a steep edge they take in its tail.", "The rest of the states lies in shells that aren't named, such as most elements' outer s, or in no orbital, as between the atoms. Most metals' empty p shells aren't projected on, so their neighbours' counts and shares take in part of that weight.", "The d shell of Sc is wide enough to take in part of the neighbours' states, so its weight in the filled states and at the Fermi level can be too high."], "structure": {"cell": {"a": 5.209, "c": 8.564}, "sites": [["Sc", "4f", "1/3", "2/3", 0.0626], ["Tc", "2a", 0, 0, 0], ["Tc", "6h", 0.8277, 0.6554, 0.25]], "relaxed_in": "r²SCAN", "starting_structure": "a calculated one from the Materials Project"}, "values": {"filled_shells": {"Sc 3d": {"electrons_per_atom": 1.8, "centre_eV": -1.85, "lower_mark_eV": -3.9, "upper_mark_eV": -0.4}, "Tc 4d": {"electrons_per_atom": 6.1, "centre_eV": -2.65, "lower_mark_eV": -4.4, "upper_mark_eV": -0.8}}, "states_at_the_fermi_level_per_eV_per_atom": 1.04, "mean_states_per_eV_per_atom_in_ranges_from_the_fermi_level": {"−1.5 to 0 eV": 0.97, "−0.3 to 0 eV": 0.74, "0 to 0.3 eV": 0.97, "0 to 1.5 eV": 0.93}, "shares_at_the_fermi_level_percent": {"Tc 4d": 72, "Sc 3d": 17, "the rest": 10}, "states_at_the_fermi_level_per_eV_per_atom_of_its_element": {"Sc 3d": 0.55, "Tc 4d": 1.13}}, "ground_state": {"method": "r²SCAN", "program": "our DFT code", "energy_above_hull_meV_per_atom": 0, "magnetic_order": "none"}, "notes_on_the_results": {"notes": ["Within 1.5 eV of the Fermi level the density of states, per eV and atom and averaged over about 0.1 eV, is highest (1.42) at the lower end of that range. Within 1.5 eV of the Fermi level it is lowest (0.60) at the upper end of that range."]}, "run_times": {"this_property": ["Our DFT code, r²SCAN single point with density of states (12 atoms, 256 k-points, 1,800-point k-mesh for the density of states): 19 s on 16 vCPUs (AMD EPYC)."]}}